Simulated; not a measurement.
{"formula": "GaAl3N4", "space_group": "Pm", "property": "point defect", "of": {"defect": "N on Ga's site"}, "method": {"name": "HSE06 supercell at one k-point, with the atoms held where r²SCAN left them after a search in PBEsol, and corrected for its size", "program": "VASP 6.6.1, with our DFT code for the band gap and the permittivities, and pydefect 0.10.1 for the correction", "known_error": "This sort of defect wasn't checked systematically, but donors' levels deeper than 0.1 eV were 0.3 eV from measured ones on average, and anion vacancies' 0.5 eV."}, "notes": ["Charges from +2 to −4 were calculated, in a supercell of 64 atoms whose images lie 9.7 Å apart. There, at one mean-value k-point, away from Γ, VASP relaxed 25 defect structures with PBEsol, and then, with r²SCAN, the best at each charge that the defect held. A relaxation stops, often at its first step in the second functional, once it is predicted to gain under 4 meV more in the first or 8 meV in the second, and that gain is counted. One that runs out of steps may have up to 50 meV left. The size correction (after Kumagai and Oba) uses a static permittivity of 8.1 to 9.4 by axis.", "Only the nearest neighbours are listed, so longer bonds may be left out.", "The remaining notes are on the crystal's structure and ground state.", "The gap in r²SCAN is typically 20 to 30% too narrow, by our tests."], "caution": "Some of these results are doubtful; see the notes after them.", "values": {"host_band_gap_eV": 4.93, "stable_charges": [2, 1, 0, -1, -2, -3], "transition_levels": [{"charges": "+2/+1", "above_valence_band_eV": 1.16, "below_conduction_band_eV": 3.77}, {"charges": "+1/0", "above_valence_band_eV": 2.29, "below_conduction_band_eV": 2.64}, {"charges": "0/-1", "above_valence_band_eV": 2.63, "below_conduction_band_eV": 2.3}, {"charges": "-1/-2", "above_valence_band_eV": 3.7, "below_conduction_band_eV": 1.23}, {"charges": "-2/-3", "above_valence_band_eV": 3.9, "below_conduction_band_eV": 1.02}]}, "structure": {"cell": {"a": 5.038, "b": 3.125, "c": 5.411, "beta": 90.04}, "sites": [["Ga", "1a", 0, 0, 0], ["Al", "1a", 0.4985, 0, 0.3346], ["Al", "1b", 0.4988, 0.5, 0.8313], ["Al", "1b", 0.9992, 0.5, 0.4989], ["N", "1a", 0.3888, 0, 0.9999], ["N", "1a", 0.8761, 0, 0.3403], ["N", "1b", 0.3768, 0.5, 0.4991], ["N", "1b", 0.8741, 0.5, 0.8255]], "relaxed_in": "r²SCAN", "starting_structure": "a calculated one from the Materials Project"}, "ground_state": {"method": "r²SCAN", "program": "our DFT code", "energy_above_hull_meV_per_atom": 4, "magnetic_order": "none"}, "notes_on_the_results": {"notes": ["VASP then ran HSE06 on seven of the defect's structures and on the perfect cell, with the atoms held. Those are the states that were stable in r²SCAN or might become so, and the hybrid hasn't tested any other charge. The valence-band top is the perfect cell's highest level, moved by r²SCAN's step from its k-point to the true top, and the gap of 4.9 eV is HSE06's by our DFT code.", "As the Fermi level rises through the gap, the defect's charge goes from +2 to +1, then 0, then −1, then −2, then −3. (+2/+1) lies 1.16 eV above the valence-band top and 3.77 eV below the conduction-band bottom. (+1/0) lies 2.29 eV above the valence-band top and 2.64 eV below the conduction-band bottom. (0/−1) lies 2.63 eV above the valence-band top and 2.30 eV below the conduction-band bottom. (−1/−2) lies 3.70 eV above the valence-band top and 1.23 eV below the conduction-band bottom. (−2/−3) lies 3.90 eV above the valence-band top and 1.02 eV below the conduction-band bottom.", "Counting from the valence-band top, the study from r²SCAN's energies, in the same gap, has (+2/+1) at 1.05 eV; (+1/0) at 2.38 eV; (0/−1) at 2.53 eV; (−1/−2) at 3.63 eV; (−2/−3) at 4.03 eV.", "At a charge of +2, it has 4 N at 1.54 to 1.57 Å, where Ga had 4 N at 1.93 to 1.96 Å. At a charge of +1, with one unpaired electron and 78% of the atoms' spin on two N, it has 3 N at 1.49 Å, where Ga had 4 N at 1.93 to 1.96 Å (of which 1 N is now 2.44 Å away), and lies 0.4 Å off the site. At a charge of 0, it has 3 N at 1.53 to 1.59 Å, where Ga had 4 N at 1.93 to 1.96 Å (of which 1 N is now 2.71 Å away), and lies 0.3 Å off the site. At a charge of −1, with one unpaired electron and 75% of the atoms' spin on one N, it has 2 N at 1.48 Å, where Ga had 4 N at 1.93 to 1.96 Å (of which 2 N are now 2.62 to 2.66 Å away), and lies 0.6 Å off the site. At a charge of −2, it has 1 N at 1.30 Å, where Ga had 4 N at 1.93 to 1.96 Å (of which 3 N are now 2.65 to 3.48 Å away), and lies 1.8 Å off the site.", "At a charge of −2, HSE06 leaves a force of 2.4 eV/Å, net of any in the perfect cell, on an atom, so that state might gain up to some tenths of an eV by relaxing.", "The charge −2 is stable by only 0.10 eV, which is within this method's error, so it may not be stable at all. HSE06 often makes so wide a gap too narrow, by a few tenths of an eV or, in the widest, by over 2 eV, so levels may lie further from one edge or both than is given, and one just inside the true gap may be missed.", "Another form of this crystal is 3 meV per atom lower, so this one may be unstable to a distortion that this supercell can't hold."]}, "run_times": {"this_property": ["Our DFT code, r²SCAN single point (8 atoms, 108 k-points): 5 s on 4 vCPUs (AMD EPYC 9R45).", "Our DFT code, HSE06 single point with band energies (8 atoms, 72 k-points, bands at 2 k-points): 32 s on 16 vCPUs (Intel Xeon).", "Our DFT code, r²SCAN single point with band energies (8 atoms, 216 k-points, bands at 4 k-points): 9 s on 4 vCPUs (Intel Xeon Platinum 8375C).", "Our DFT code, r²SCAN DFPT Γ-point phonons, permittivity and Born charges with their ground state (8 atoms, 108 k-points, further k-points of its own for the field's response): 11 s on 16 vCPUs (Intel Xeon).", "pydefect, finite-size charge corrections, 32 runs: 2 s each on 4 vCPUs, summing to 64 s.", "Its runs, timed or not, include those on the perfect crystal, and the semilocal search for the defect's structures."]}}